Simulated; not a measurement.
{"formula": "HfNi15Sn4", "space_group": "P4/mmm", "property": "relaxed structure and formation energy", "method": {"name": "r²SCAN", "program": "dft", "known_error": "On alloys and other crystals with few anions or none in our tests, it missed measured formation enthalpies by 0.05 eV per atom and volumes by 1.5% on average. Its competing phases and elements may have used any of our builds. Put on one zero, their energies agreed within 0.13 meV per atom in nine of ten, but about one magnetic run in fifty ended in another state."}, "notes": ["A learned potential took the relaxation's first steps, and DFT finished it. No distortion of lower symmetry was looked for, except any that an order of spins or orbitals brings, so the crystal may be unstable against one.", "The values with spin–orbit coupling rest on a further run, with no atom moved. All the others leave it out.", "The hull is built from a list of measured and predicted phases of these elements, in the same method. Most of those were relaxed by a learned potential and then loosely by DFT, which in a few left the potential's cell as it was.", "In our tests the cohesive energies of 22 transition metals missed by 0.4 eV per atom on average, and a compound carries its elements' errors in proportion.", "The states at the Fermi level are averaged over about 0.1 eV.", "A label such as Ni1 counts that element's sites, in the structure's order.", "The formation energy is relative to hcp Hf, ferromagnetic fcc Ni and grey Sn.", "Our list of phases has no other structure of this formula, so none was compared.", "r²SCAN puts grey tin, the reference for Sn, about 0.1 eV per atom too far below white tin, the metal (against the real difference in Mehl et al., arXiv:2010.07168). So a metal's formation energy can be about 0.1 eV too high for each Sn atom, as our fit to measured intermetallics also finds, with a wide scatter. That changes its energy above the hull only where elemental Sn is a competing phase."], "structure": {"cell": {"a": 3.694, "c": 18.395}, "sites": [["Hf", "1a", 0, 0, 0], ["Ni", "1c", 0.5, 0.5, 0], ["Ni", "2e", 0, 0.5, 0.5], ["Ni", "2h", 0.5, 0.5, 0.2006], ["Ni", "2h", 0.5, 0.5, 0.3997], ["Ni", "4i", 0, 0.5, 0.0998], ["Ni", "4i", 0, 0.5, 0.2998], ["Sn", "2g", 0, 0, 0.2], ["Sn", "2g", 0, 0, 0.4001]], "relaxed_in": "r²SCAN", "before_relaxation": {"source": "a calculated one from the Alexandria database", "space_group": "P4/mmm", "cell": {"a": 3.736, "c": 18.601}, "sites": [["Hf", "1a", 0, 0, 0], ["Ni", "1c", 0.5, 0.5, 0], ["Ni", "2e", 0, 0.5, 0.5], ["Ni", "2h", 0.5, 0.5, 0.2003], ["Ni", "2h", 0.5, 0.5, 0.3995], ["Ni", "4i", 0, 0.5, 0.0994], ["Ni", "4i", 0, 0.5, 0.2996], ["Sn", "2g", 0, 0, 0.1998], ["Sn", "2g", 0, 0, 0.4001]]}}, "values": {"formation_energy_eV_per_atom": -0.202, "energy_above_hull_meV_per_atom": 6, "cohesive_energy_eV_per_atom": 4.66, "band_gap_eV": 0.0, "states_at_fermi_level_per_eV_per_atom": 0.44, "unenhanced_sommerfeld_coefficient_mJ_per_K2_per_mol_of_atoms": 1.05, "density_g_per_cm3": 10.15, "volume_Å3_per_atom": 12.55, "magnetic_order": "none", "formation_energy_with_spin_orbit_eV_per_atom": -0.202, "band_gap_with_spin_orbit_eV": 0.0, "states_at_fermi_level_with_spin_orbit_per_eV_per_atom": 0.44, "dimensions_of_bonding": 3, "is_polar": false, "nearest_neighbours_Å": {"Hf–Ni": 2.6, "Ni–Ni": 2.6, "Ni–Sn": 2.6}, "neighbours": {"Hf": "12 Ni (8 at 2.60 and 4 at 2.61 Å) [cuboctahedron]", "Ni1": "8 Ni at 2.60 Å and 4 Hf at 2.61 Å [cuboctahedron]", "Ni2, Ni3, Ni4 and Ni6": "4 Sn at 2.60 to 2.61 Å and 8 Ni at 2.60 to 2.62 Å [cuboctahedron]", "Ni5": "2 Hf at 2.60 Å, 8 Ni (2 at 2.60, 4 at 2.61 and 2 at 2.62 Å) and 2 Sn at 2.61 Å [cuboctahedron]", "Sn1 and Sn2": "12 Ni at 2.60 to 2.61 Å [cuboctahedron]"}, "shortest_distances_of_other_pairs_Å": {"Sn–Sn": 3.68, "Hf–Sn": 3.68, "Hf–Hf": 3.69}, "lowest_mixture_of_other_formulas": [{"formula": "Ni3Sn2", "space_group": "Pnma", "share_of_atoms": 0.5, "formation_energy_eV_per_atom": -0.215, "structure_is_from": "the Materials Project"}, {"formula": "Ni", "share_of_atoms": 0.3}, {"formula": "HfNi3", "space_group": "P6_3/mmc", "share_of_atoms": 0.2, "formation_energy_eV_per_atom": -0.501}], "energy_above_that_mixture_meV_per_atom": 6}, "notes_on_the_results": {"notes": ["The relaxed crystal is itself among the listed phases, one from Alexandria.", "No lower state came from starting with parallel or opposed spins."]}, "run_times": {"relaxation_and_ground_state": ["The learned potential PET-OMat, first guess at the structure, which DFT may not use (20 atoms): 10 s on 4 vCPUs (AMD EPYC).", "r²SCAN single point, 2 runs (20 atoms): 55 s (36 k-points, spin-polarised) and 5.0 min (900 k-points) on 4 vCPUs (Intel Xeon).", "r²SCAN relaxation (20 atoms, 144 k-points, 4 steps): 37 s on 4 vCPUs (Intel Xeon 6975P-C).", "r²SCAN single point, 8 runs (20 atoms, 128 k-points, light settings): from 18 s to 2.0 min (spin-polarised) on 4 vCPUs (Intel Xeon), summing to 8.4 min.", "r²SCAN single point (20 atoms, 128 k-points, spin-polarised, light settings): 15 s on 16 vCPUs (AMD EPYC).", "r²SCAN single point with band energies (20 atoms, 256 k-points, bands at 124 k-points): 61 s on 4 vCPUs (AMD EPYC 9R45).", "r²SCAN single point with density of states (20 atoms, 98 k-points, 784-point k-mesh for the density of states): 49 s on 4 vCPUs (Intel Xeon 6975P-C).", "r²SCAN+SOC single point with density of states (20 atoms, 98 k-points, 784-point k-mesh for the density of states): 5 s on one H100 GPU.", "Together these used 72 vCPU-minutes and 5 s of an H100."]}}